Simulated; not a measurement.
{"material": "amorphous SnTiO₄ on GaN", "family": "amorphous insulators on GaN and silicon carbide", "design": {"channel": "GaN", "host": "Ti", "guest": "Sn", "share": 0.5, "nitrogen": 0}, "what": "one periodic stack of amorphous SnTiO₄ and GaN(0001), with two interfaces", "formula": "Ga120Sn19Ti19H18N120O85", "method": "Quenched from the melt with the learned potential PET-MAD, and partly relaxed in r²SCAN with the channel's inner planes held. The barriers use this stack's line-up, HSE06 edges for the channel, and dielectric-dependent PBE0 edges for the vibrating glass. The channel is two mirrored halves, whose backs are capped with hydrogen and face each other across a gap.", "check_against_measurements": {"summary": "Barriers for holes were compared with 18 photoemission values from three groups, mostly of simple oxides on GaN. A change of insulator within one group's values was 0.63 eV off, against 1.03 eV for predicting no change, but among the metal oxides alone it was hardly better than predicting no change. Barriers for electrons failed the same check (1.6 eV off, no better than no change), and oxynitrides, the interface's own dipole and the other properties are unchecked.", "properties": {"barrier for holes": {"bar": "missed, with an error in a change of 0.63 eV, where 0.5 was allowed and predicting no change gives 1.03", "least_change_taken_as_resolved": "0.65 eV"}}, "failed": {"barrier for electrons": "an error in a change of 1.63 eV, against a bar of 0.50 and 1.60 for predicting no change"}}, "known_limit": "Against 12 measured cases on GaN and SiC, ten of this method's conduction edges were within about 0.8 eV, as often high as low. MgO's was about 3 eV too low, and that of an oxide of Al and Ti 1.5 eV too high. So a change in the barrier for electrons between insulators was no better than predicting none.", "caveats": ["By our own rule, a cell is partly crystallised if its cations' strongest Bragg peak is over half a perfect crystal's. Glassy ones have 0.15 to 0.4 of it, and some lie between.", "The hybrid's gaps of these glasses can miss those of real films by about 2 eV either way. Silica's is 9.9 eV against a measured 8.9 (Afanas'ev and Stesmans, 2000), and MgO's barriers on GaN are 2.3 eV for holes and 0.1 for electrons, against a measured 1.2 and 2.8 (Supardan and colleagues, 2019)."], "against_photoemission": "This very pair wasn't compared. In the check's TiO₂ on GaN, the insulator's conduction edge over the channel's valence edge is 0.53 eV above one group's measured value, and the barrier for holes is 0.34 eV above one group's measured value. This design may miss by another amount.", "quench_ps": 13.8, "partly_crystallised": false, "strongest_bragg_peak_of_the_cations": 0.298, "barriers_ev": {"electrons": 0.298, "holes": 1.031}, "r2scan_gap_at_one_k_point_ev": 1.702, "largest_force_left_ev_angstrom": 0.122, "structure_from_learned_potential": {"lattice_angstrom": [[9.567, 5.524, 0.0], [-9.567, 5.524, 0.0], [0.0, 0.0, 46.005]], "sites_fractional": [["Ga", 0.0028, 0.4973, 0.6092], ["Ga", 0.1747, 0.8307, 0.6088], ["Ga", 0.0017, 0.997, 0.6101], ["Ga", 0.1674, 0.3305, 0.6095], ["Ga", 0.3377, 0.6641, 0.6084], ["Ga", 0.3349, 0.1638, 0.6106], ["Ga", 0.5005, 0.4991, 0.6099], ["Ga", 0.6716, 0.8323, 0.6111], ["Ga", 0.5038, 0.9958, 0.611], ["Ga", 0.6683, 0.3366, 0.6084], ["Ga", 0.8385, 0.6673, 0.6099], ["Ga", 0.8358, 0.1625, 0.6071], ["N", 0.1694, 0.6616, 0.595], ["N", 0.3399, 1.0, 0.5961], ["N", 0.1674, 0.1637, 0.5961], ["N", 0.3341, 0.4959, 0.5955], ["N", 0.5052, 0.8318, 0.5956], ["N", 0.5, 0.3322, 0.596], ["N", 0.6694, 0.6649, 0.5963], ["N", 0.8375, 0.9971, 0.595], ["N", 0.6668, 0.1663, 0.5964], ["N", 0.837, 0.5014, 0.5953], ["N", 0.0065, 0.8323, 0.5966], ["N", 0.0023, 0.33, 0.595], ["Ga", 0.1669, 0.6657, 0.5531], ["Ga", 0.3347, 0.0004, 0.5537], ["Ga", 0.1666, 0.1661, 0.5538], ["Ga", 0.3334, 0.4993, 0.5533], ["Ga", 0.5011, 0.8335, 0.5536], ["Ga", 0.4995, 0.3332, 0.5536], ["Ga", 0.667, 0.6667, 0.5539], ["Ga", 0.8338, 0.999, 0.5531], ["Ga", 0.6657, 0.1662, 0.5536], ["Ga", 0.8341, 0.5006, 0.5533], ["Ga", 0.0008, 0.8332, 0.5537], ["Ga", 0.0007, 0.3332, 0.5531], ["N", 0.0, 0.5, 0.5395], ["N", 0.1667, 0.8333, 0.5395], ["N", 0.0, 0.0, 0.5395], ["N", 0.1667, 0.3333, 0.5395], ["N", 0.3333, 0.6667, 0.5395], ["N", 0.3333, 0.1667, 0.5395], ["N", 0.5, 0.5, 0.5395], ["N", 0.6667, 0.8333, 0.5395], ["N", 0.5, 0.0, 0.5395], ["N", 0.6667, 0.3333, 0.5395], ["N", 0.8333, 0.6667, 0.5395], ["N", 0.8333, 0.1667, 0.5395], ["Ga", 0.0, 0.5, 0.497], ["Ga", 0.1667, 0.8333, 0.497], ["Ga", 0.0, 0.0, 0.497], ["Ga", 0.1667, 0.3333, 0.497], ["Ga", 0.3333, 0.6667, 0.497], ["Ga", 0.3333, 0.1667, 0.497], ["Ga", 0.5, 0.5, 0.497], ["Ga", 0.6667, 0.8333, 0.497], ["Ga", 0.5, 0.0, 0.497], ["Ga", 0.6667, 0.3333, 0.497], ["Ga", 0.8333, 0.6667, 0.497], ["Ga", 0.8333, 0.1667, 0.497], ["N", 0.1667, 0.6667, 0.4831], ["N", 0.3333, 1.0, 0.4831], ["N", 0.1667, 0.1667, 0.4831], ["N", 0.3333, 0.5, 0.4831], ["N", 0.5, 0.8333, 0.4831], ["N", 0.5, 0.3333, 0.4831], ["N", 0.6667, 0.6667, 0.4831], ["N", 0.8333, 1.0, 0.4831], ["N", 0.6667, 0.1667, 0.4831], ["N", 0.8333, 0.5, 0.4831], ["N", 0.0, 0.8333, 0.4831], ["N", 1.0, 0.3333, 0.4831], ["Ga", 0.1667, 0.6667, 0.4405], ["Ga", 0.3333, 1.0, 0.4405], ["Ga", 0.1667, 0.1667, 0.4405], ["Ga", 0.3333, 0.5, 0.4405], ["Ga", 0.5, 0.8333, 0.4405], ["Ga", 0.5, 0.3333, 0.4405], ["Ga", 0.6667, 0.6667, 0.4405], ["Ga", 0.8333, 1.0, 0.4405], ["Ga", 0.6667, 0.1667, 0.4405], ["Ga", 0.8333, 0.5, 0.4405], ["Ga", 0.0, 0.8333, 0.4405], ["Ga", 1.0, 0.3333, 0.4405], ["N", 0.0, 0.5, 0.4266], ["N", 0.1667, 0.8333, 0.4266], ["N", 0.0, 0.0, 0.4266], ["N", 0.1667, 0.3333, 0.4266], ["N", 0.3333, 0.6667, 0.4266], ["N", 0.3333, 0.1667, 0.4266], ["N", 0.5, 0.5, 0.4266], ["N", 0.6667, 0.8333, 0.4266], ["N", 0.5, 0.0, 0.4266], ["N", 0.6667, 0.3333, 0.4266], ["N", 0.8333, 0.6667, 0.4266], ["N", 0.8333, 0.1667, 0.4266], ["Ga", 0.0, 0.5, 0.3841], ["Ga", 0.1667, 0.8333, 0.3841], ["Ga", 0.0, 0.0, 0.3841], ["Ga", 0.1667, 0.3333, 0.3841], ["Ga", 0.3333, 0.6667, 0.3841], ["Ga", 0.3333, 0.1667, 0.3841], ["Ga", 0.5, 0.5, 0.3841], ["Ga", 0.6667, 0.8333, 0.3841], ["Ga", 0.5, 0.0, 0.3841], ["Ga", 0.6667, 0.3333, 0.3841], ["Ga", 0.8333, 0.6667, 0.3841], ["Ga", 0.8333, 0.1667, 0.3841], ["N", 0.1667, 0.6667, 0.3701], ["N", 0.3333, 1.0, 0.3701], ["N", 0.1667, 0.1667, 0.3701], ["N", 0.3333, 0.5, 0.3701], ["N", 0.5, 0.8333, 0.3701], ["N", 0.5, 0.3333, 0.3701], ["N", 0.6667, 0.6667, 0.3701], ["N", 0.8333, 1.0, 0.3701], ["N", 0.6667, 0.1667, 0.3701], ["N", 0.8333, 0.5, 0.3701], ["N", 0.0, 0.8333, 0.3701], ["N", 1.0, 0.3333, 0.3701], ["H", 0.3333, 1.0, 0.348], ["H", 0.1667, 0.1667, 0.348], ["H", 0.3333, 0.5, 0.348], ["H", 0.5, 0.8333, 0.348], ["H", 0.6667, 0.6667, 0.348], ["H", 0.6667, 0.1667, 0.348], ["H", 0.8333, 0.5, 0.348], ["H", 0.0, 0.8333, 0.348], ["H", 1.0, 0.3333, 0.348], ["Ga", 0.9962, 0.5044, 0.0021], ["Ga", 0.1601, 0.8358, 0.9999], ["Ga", 0.9948, 0.0003, 0.0014], ["Ga", 0.1556, 0.331, 0.9986], ["Ga", 0.3291, 0.6668, 0.0001], ["Ga", 0.3286, 0.1717, 0.9989], ["Ga", 0.4967, 0.5028, 0.9999], ["Ga", 0.6596, 0.8346, 0.0007], ["Ga", 0.4909, 0.9998, 0.9994], ["Ga", 0.6605, 0.3333, 0.9984], ["Ga", 0.8284, 0.6659, 0.9988], ["Ga", 0.8251, 0.1693, 0.9986], ["N", 0.1647, 0.6716, 0.0141], ["N", 0.3259, 0.003, 0.0133], ["N", 0.1627, 0.1691, 0.0139], ["N", 0.3253, 0.4957, 0.0134], ["N", 0.4929, 0.8361, 0.0145], ["N", 0.4957, 0.3355, 0.0134], ["N", 0.6636, 0.6683, 0.014], ["N", 0.8277, 0.0037, 0.0131], ["N", 0.6587, 0.1659, 0.0135], ["N", 0.8258, 0.498, 0.0141], ["N", 0.9939, 0.8331, 0.0142], ["N", 0.9921, 0.334, 0.0139], ["Ga", 0.1672, 0.6678, 0.0565], ["Ga", 0.3326, 0.0005, 0.0559], ["Ga", 0.167, 0.1677, 0.0561], ["Ga", 0.3322, 0.499, 0.0559], ["Ga", 0.4991, 0.8341, 0.0564], ["Ga", 0.4997, 0.3335, 0.0559], ["Ga", 0.6666, 0.6667, 0.0561], ["Ga", 0.8325, 0.0009, 0.056], ["Ga", 0.6659, 0.1668, 0.0558], ["Ga", 0.8315, 0.4994, 0.0562], ["Ga", 0.9991, 0.8328, 0.0563], ["Ga", 0.9992, 0.333, 0.0562], ["N", 0.0, 0.5, 0.0704], ["N", 0.1667, 0.8333, 0.0704], ["N", 0.0, 0.0, 0.0704], ["N", 0.1667, 0.3333, 0.0704], ["N", 0.3333, 0.6667, 0.0704], ["N", 0.3333, 0.1667, 0.0704], ["N", 0.5, 0.5, 0.0704], ["N", 0.6667, 0.8333, 0.0704], ["N", 0.5, 0.0, 0.0704], ["N", 0.6667, 0.3333, 0.0704], ["N", 0.8333, 0.6667, 0.0704], ["N", 0.8333, 0.1667, 0.0704], ["Ga", 0.0, 0.5, 0.1129], ["Ga", 0.1667, 0.8333, 0.1129], ["Ga", 0.0, 0.0, 0.1129], ["Ga", 0.1667, 0.3333, 0.1129], ["Ga", 0.3333, 0.6667, 0.1129], ["Ga", 0.3333, 0.1667, 0.1129], ["Ga", 0.5, 0.5, 0.1129], ["Ga", 0.6667, 0.8333, 0.1129], ["Ga", 0.5, 0.0, 0.1129], ["Ga", 0.6667, 0.3333, 0.1129], ["Ga", 0.8333, 0.6667, 0.1129], ["Ga", 0.8333, 0.1667, 0.1129], ["N", 0.1667, 0.6667, 0.1268], ["N", 0.3333, 1.0, 0.1268], ["N", 0.1667, 0.1667, 0.1268], ["N", 0.3333, 0.5, 0.1268], ["N", 0.5, 0.8333, 0.1268], ["N", 0.5, 0.3333, 0.1268], ["N", 0.6667, 0.6667, 0.1268], ["N", 0.8333, 1.0, 0.1268], ["N", 0.6667, 0.1667, 0.1268], ["N", 0.8333, 0.5, 0.1268], ["N", 0.0, 0.8333, 0.1268], ["N", 1.0, 0.3333, 0.1268], ["Ga", 0.1667, 0.6667, 0.1694], ["Ga", 0.3333, 1.0, 0.1694], ["Ga", 0.1667, 0.1667, 0.1694], ["Ga", 0.3333, 0.5, 0.1694], ["Ga", 0.5, 0.8333, 0.1694], ["Ga", 0.5, 0.3333, 0.1694], ["Ga", 0.6667, 0.6667, 0.1694], ["Ga", 0.8333, 1.0, 0.1694], ["Ga", 0.6667, 0.1667, 0.1694], ["Ga", 0.8333, 0.5, 0.1694], ["Ga", 0.0, 0.8333, 0.1694], ["Ga", 1.0, 0.3333, 0.1694], ["N", 0.0, 0.5, 0.1833], ["N", 0.1667, 0.8333, 0.1833], ["N", 0.0, 0.0, 0.1833], ["N", 0.1667, 0.3333, 0.1833], ["N", 0.3333, 0.6667, 0.1833], ["N", 0.3333, 0.1667, 0.1833], ["N", 0.5, 0.5, 0.1833], ["N", 0.6667, 0.8333, 0.1833], ["N", 0.5, 0.0, 0.1833], ["N", 0.6667, 0.3333, 0.1833], ["N", 0.8333, 0.6667, 0.1833], ["N", 0.8333, 0.1667, 0.1833], ["Ga", 0.0, 0.5, 0.2258], ["Ga", 0.1667, 0.8333, 0.2258], ["Ga", 0.0, 0.0, 0.2258], ["Ga", 0.1667, 0.3333, 0.2258], ["Ga", 0.3333, 0.6667, 0.2258], ["Ga", 0.3333, 0.1667, 0.2258], ["Ga", 0.5, 0.5, 0.2258], ["Ga", 0.6667, 0.8333, 0.2258], ["Ga", 0.5, 0.0, 0.2258], ["Ga", 0.6667, 0.3333, 0.2258], ["Ga", 0.8333, 0.6667, 0.2258], ["Ga", 0.8333, 0.1667, 0.2258], ["N", 0.1667, 0.6667, 0.2397], ["N", 0.3333, 1.0, 0.2397], ["N", 0.1667, 0.1667, 0.2397], ["N", 0.3333, 0.5, 0.2397], ["N", 0.5, 0.8333, 0.2397], ["N", 0.5, 0.3333, 0.2397], ["N", 0.6667, 0.6667, 0.2397], ["N", 0.8333, 1.0, 0.2397], ["N", 0.6667, 0.1667, 0.2397], ["N", 0.8333, 0.5, 0.2397], ["N", 0.0, 0.8333, 0.2397], ["N", 1.0, 0.3333, 0.2397], ["H", 0.3333, 1.0, 0.2619], ["H", 0.1667, 0.1667, 0.2619], ["H", 0.3333, 0.5, 0.2619], ["H", 0.5, 0.8333, 0.2619], ["H", 0.6667, 0.6667, 0.2619], ["H", 0.6667, 0.1667, 0.2619], ["H", 0.8333, 0.5, 0.2619], ["H", 0.0, 0.8333, 0.2619], ["H", 1.0, 0.3333, 0.2619], ["Sn", 0.5092, 0.359, 0.9328], ["Sn", 0.7216, 0.6541, 0.8825], ["O", 0.9095, 0.7034, 0.7885], ["O", 0.7206, 0.1701, 0.6968], ["O", 0.0456, 0.9091, 0.8416], ["O", 0.5821, 0.3877, 0.7047], ["O", 0.8038, 0.5782, 0.8547], ["O", 0.6166, 0.6017, 0.752], ["O", 0.4721, 0.0171, 0.9593], ["O", 0.3508, 0.3265, 0.7624], ["Ti", 0.2931, 0.1362, 0.7777], ["Ti", 0.5281, 0.7187, 0.8289], ["O", 0.6825, 0.716, 0.8154], ["O", 0.9126, 0.0335, 0.9096], ["O", 0.4595, 0.1755, 0.7916], ["O", 0.1823, 0.3286, 0.6502], ["O", 0.6621, 0.1072, 0.8072], ["O", 0.3467, 0.6505, 0.9614], ["O", 0.0179, 0.4845, 0.7447], ["Ti", 0.3612, 0.5129, 0.8819], ["O", 0.8493, 0.0106, 0.8095], ["Sn", 0.1446, 0.5483, 0.8378], ["O", 0.6732, 0.2769, 0.8456], ["O", 0.0463, 0.2961, 0.9082], ["O", 0.1232, 0.4414, 0.7994], ["O", 0.5387, 0.8323, 0.7989], ["Ti", 0.9206, 0.8407, 0.6807], ["O", 0.3439, 0.6812, 0.8509], ["O", 0.1721, 0.9673, 0.7959], ["Ti", 0.7074, 0.9795, 0.7874], ["Sn", 0.9514, 0.3635, 0.9354], ["O", 0.8352, 0.9446, 0.7008], ["O", 0.823, 0.1569, 0.6473], ["O", 0.8389, 0.676, 0.6506], ["O", 0.0501, 0.1298, 0.8564], ["O", 0.0126, 0.5261, 0.9621], ["Sn", 0.1874, 0.1628, 0.673], ["O", 0.4839, 0.1708, 0.9146], ["O", 0.5123, 0.9586, 0.6511], ["Ti", 0.6241, 0.1405, 0.9331], ["O", 0.0613, 0.0822, 0.7673], ["O", 0.7913, 0.1131, 0.7565], ["O", 0.2969, 0.5394, 0.7584], ["O", 0.2953, 0.0635, 0.7421], ["Ti", 0.7202, 0.6236, 0.7883], ["O", 0.4726, 0.5899, 0.7066], ["O", 0.8372, 0.6561, 0.96], ["Sn", 0.8063, 0.4258, 0.8764], ["O", 0.2266, 0.2329, 0.8077], ["O", 0.4553, 0.0031, 0.857], ["O", 0.7497, 0.6972, 0.6984], ["Ti", 0.649, 0.7615, 0.7222], ["O", 0.8106, 0.8557, 0.8671], ["O", 0.3284, 0.9223, 0.698], ["O", 0.746, 0.8725, 0.754], ["O", 0.935, 0.7658, 0.9032], ["Ti", 0.1738, 0.5906, 0.7673], ["Sn", 0.321, 0.5031, 0.6757], ["Sn", 0.0449, 0.0548, 0.8137], ["O", 0.5084, 0.5134, 0.9589], ["O", 0.9844, 0.2433, 0.7165], ["Sn", 0.6926, 0.9908, 0.6751], ["O", 0.3241, 0.1841, 0.9578], ["O", 0.5904, 0.8699, 0.86], ["O", 0.2622, 0.8557, 0.9062], ["Sn", 0.992, 0.6813, 0.9355], ["O", 0.997, 0.4736, 0.6482], ["O", 0.5287, 0.5878, 0.8629], ["Ti", 0.7255, 0.9322, 0.8923], ["O", 0.1674, 0.0663, 0.9112], ["O", 0.7993, 0.1174, 0.8675], ["O", 0.0168, 0.9912, 0.6508], ["O", 0.5928, 0.9831, 0.9102], ["O", 0.7279, 0.3182, 0.7642], ["O", 0.1706, 0.7395, 0.7401], ["Ti", 0.0604, 0.6067, 0.7104], ["Sn", 0.0704, 0.7757, 0.8158], ["O", 0.6701, 0.4725, 0.9044], ["Ti", 0.0685, 0.1413, 0.935], ["Sn", 0.8404, 0.2904, 0.7344], ["Ti", 0.6356, 0.0932, 0.8473], ["O", 0.7149, 0.8563, 0.6495], ["O", 0.6268, 0.8185, 0.962], ["Sn", 0.8307, 0.3248, 0.6673], ["O", 0.0927, 0.0027, 0.7026], ["O", 0.4052, 0.5406, 0.8116], ["Sn", 0.9311, 0.0647, 0.7372], ["O", 0.2218, 0.8121, 0.6463], ["O", 0.0052, 0.0156, 0.9618], ["O", 0.288, 0.3303, 0.6999], ["O", 0.6511, 0.4505, 0.8015], ["O", 0.1519, 0.8454, 0.9587], ["O", 0.954, 0.3883, 0.8546], ["O", 0.5614, 0.8475, 0.7035], ["Ti", 0.1971, 0.9085, 0.7212], ["O", 0.1929, 0.4132, 0.86], ["O", 0.4984, 0.5007, 0.6506], ["Ti", 0.3445, 0.8126, 0.6698], ["Sn", 0.0111, 0.9501, 0.8822], ["Ti", 0.4979, 0.6741, 0.9422], ["Sn", 0.4647, 0.4312, 0.7296], ["Ti", 0.6425, 0.2812, 0.799], ["O", 0.9709, 0.5282, 0.9081], ["Ti", 0.2774, 0.4123, 0.7905], ["O", 0.2121, 0.6125, 0.6922], ["O", 0.0848, 0.6804, 0.8508], ["O", 0.0229, 0.7529, 0.6982], ["Ti", 0.9938, 0.2505, 0.8703], ["O", 0.0968, 0.2964, 0.9598], ["O", 0.7696, 0.2769, 0.9083], ["Sn", 0.3022, 0.0114, 0.9336], ["O", 0.6346, 0.3146, 0.9585], ["O", 0.6524, 0.7541, 0.9104], ["O", 0.8759, 0.4477, 0.7023], ["O", 0.1869, 0.6964, 0.7992], ["Sn", 0.4039, 0.8367, 0.8828], ["O", 0.3664, 0.6628, 0.6483], ["O", 0.3867, 0.6635, 0.9056], ["O", 0.3812, 0.4026, 0.9077], ["Sn", 0.6657, 0.5198, 0.6725], ["O", 0.687, 0.3666, 0.649], ["O", 0.3294, 0.1534, 0.6499], ["O", 0.8001, 0.1917, 0.9583]]}, "structure_after_r2scan": {"lattice_angstrom": [[9.567, 5.524, 0.0], [-9.567, 5.524, 0.0], [0.0, 0.0, 46.005]], "sites_fractional": [["Ga", 0.0024, 0.4981, 0.6096], ["Ga", 0.1732, 0.8314, 0.6086], ["Ga", 0.0024, 0.9979, 0.6108], ["Ga", 0.1676, 0.3315, 0.6098], ["Ga", 0.3378, 0.6652, 0.6079], ["Ga", 0.3344, 0.1648, 0.6115], ["Ga", 0.5007, 0.5001, 0.6098], ["Ga", 0.6707, 0.8333, 0.6114], ["Ga", 0.5039, 0.9969, 0.6112], ["Ga", 0.6685, 0.3373, 0.609], ["Ga", 0.8381, 0.6682, 0.6101], ["Ga", 0.836, 0.1633, 0.6078], ["N", 0.1691, 0.6627, 0.5952], ["N", 0.3398, 0.0013, 0.5965], ["N", 0.1676, 0.1646, 0.5965], ["N", 0.3341, 0.4968, 0.5956], ["N", 0.505, 0.8334, 0.5956], ["N", 0.5001, 0.3327, 0.5964], ["N", 0.6694, 0.6663, 0.5965], ["N", 0.8377, 0.998, 0.5956], ["N", 0.6672, 0.1674, 0.5968], ["N", 0.8366, 0.502, 0.5956], ["N", 0.0056, 0.8333, 0.5966], ["N", 0.0022, 0.3308, 0.5954], ["Ga", 0.1667, 0.6658, 0.5531], ["Ga", 0.335, 0.0009, 0.5539], ["Ga", 0.1666, 0.1662, 0.554], ["Ga", 0.3333, 0.4993, 0.5532], ["Ga", 0.5014, 0.834, 0.5535], ["Ga", 0.4996, 0.333, 0.5538], ["Ga", 0.667, 0.667, 0.5539], ["Ga", 0.834, 0.9992, 0.5535], ["Ga", 0.6659, 0.1664, 0.5537], ["Ga", 0.834, 0.5007, 0.5534], ["Ga", 0.0005, 0.8334, 0.5537], ["Ga", 0.0007, 0.3333, 0.5533], ["N", 0.0, 0.5, 0.5395], ["N", 0.1667, 0.8333, 0.5395], ["N", 0.0, 0.0, 0.5395], ["N", 0.1667, 0.3333, 0.5395], ["N", 0.3333, 0.6667, 0.5395], ["N", 0.3333, 0.1667, 0.5395], ["N", 0.5, 0.5, 0.5395], ["N", 0.6667, 0.8333, 0.5395], ["N", 0.5, 0.0, 0.5395], ["N", 0.6667, 0.3333, 0.5395], ["N", 0.8333, 0.6667, 0.5395], ["N", 0.8333, 0.1667, 0.5395], ["Ga", 0.0, 0.5, 0.497], ["Ga", 0.1667, 0.8333, 0.497], ["Ga", 0.0, 0.0, 0.497], ["Ga", 0.1667, 0.3333, 0.497], ["Ga", 0.3333, 0.6667, 0.497], ["Ga", 0.3333, 0.1667, 0.497], ["Ga", 0.5, 0.5, 0.497], ["Ga", 0.6667, 0.8333, 0.497], ["Ga", 0.5, 0.0, 0.497], ["Ga", 0.6667, 0.3333, 0.497], ["Ga", 0.8333, 0.6667, 0.497], ["Ga", 0.8333, 0.1667, 0.497], ["N", 0.1667, 0.6667, 0.4831], ["N", 0.3333, 1.0, 0.4831], ["N", 0.1667, 0.1667, 0.4831], ["N", 0.3333, 0.5, 0.4831], ["N", 0.5, 0.8333, 0.4831], ["N", 0.5, 0.3333, 0.4831], ["N", 0.6667, 0.6667, 0.4831], ["N", 0.8333, 1.0, 0.4831], ["N", 0.6667, 0.1667, 0.4831], ["N", 0.8333, 0.5, 0.4831], ["N", 0.0, 0.8333, 0.4831], ["N", 1.0, 0.3333, 0.4831], ["Ga", 0.1667, 0.6667, 0.4405], ["Ga", 0.3333, 1.0, 0.4405], ["Ga", 0.1667, 0.1667, 0.4405], ["Ga", 0.3333, 0.5, 0.4405], ["Ga", 0.5, 0.8333, 0.4405], ["Ga", 0.5, 0.3333, 0.4405], ["Ga", 0.6667, 0.6667, 0.4405], ["Ga", 0.8333, 1.0, 0.4405], ["Ga", 0.6667, 0.1667, 0.4405], ["Ga", 0.8333, 0.5, 0.4405], ["Ga", 0.0, 0.8333, 0.4405], ["Ga", 1.0, 0.3333, 0.4405], ["N", 0.0, 0.5, 0.4266], ["N", 0.1667, 0.8333, 0.4266], ["N", 0.0, 0.0, 0.4266], ["N", 0.1667, 0.3333, 0.4266], ["N", 0.3333, 0.6667, 0.4266], ["N", 0.3333, 0.1667, 0.4266], ["N", 0.5, 0.5, 0.4266], ["N", 0.6667, 0.8333, 0.4266], ["N", 0.5, 0.0, 0.4266], ["N", 0.6667, 0.3333, 0.4266], ["N", 0.8333, 0.6667, 0.4266], ["N", 0.8333, 0.1667, 0.4266], ["Ga", 0.0, 0.5, 0.3841], ["Ga", 0.1667, 0.8333, 0.3841], ["Ga", 0.0, 0.0, 0.3841], ["Ga", 0.1667, 0.3333, 0.3841], ["Ga", 0.3333, 0.6667, 0.3841], ["Ga", 0.3333, 0.1667, 0.3841], ["Ga", 0.5, 0.5, 0.3841], ["Ga", 0.6667, 0.8333, 0.3841], ["Ga", 0.5, 0.0, 0.3841], ["Ga", 0.6667, 0.3333, 0.3841], ["Ga", 0.8333, 0.6667, 0.3841], ["Ga", 0.8333, 0.1667, 0.3841], ["N", 0.1667, 0.6667, 0.3701], ["N", 0.3333, 1.0, 0.3701], ["N", 0.1667, 0.1667, 0.3701], ["N", 0.3333, 0.5, 0.3701], ["N", 0.5, 0.8333, 0.3701], ["N", 0.5, 0.3333, 0.3701], ["N", 0.6667, 0.6667, 0.3701], ["N", 0.8333, 1.0, 0.3701], ["N", 0.6667, 0.1667, 0.3701], ["N", 0.8333, 0.5, 0.3701], ["N", 0.0, 0.8333, 0.3701], ["N", 1.0, 0.3333, 0.3701], ["H", 0.3333, 1.0, 0.348], ["H", 0.1667, 0.1667, 0.348], ["H", 0.3333, 0.5, 0.348], ["H", 0.5, 0.8333, 0.348], ["H", 0.6667, 0.6667, 0.348], ["H", 0.6667, 0.1667, 0.348], ["H", 0.8333, 0.5, 0.348], ["H", 0.0, 0.8333, 0.348], ["H", 1.0, 0.3333, 0.348], ["Ga", 0.9985, 0.5031, 0.0025], ["Ga", 0.1636, 0.8355, 0.9999], ["Ga", 0.9983, 0.0004, 0.0019], ["Ga", 0.159, 0.3308, 0.9991], ["Ga", 0.3327, 0.6664, 1.0], ["Ga", 0.3315, 0.1712, 0.9989], ["Ga", 0.4999, 0.5021, 0.0], ["Ga", 0.6625, 0.8339, 0.001], ["Ga", 0.4946, 0.0001, 0.9996], ["Ga", 0.664, 0.333, 0.9989], ["Ga", 0.832, 0.6659, 0.999], ["Ga", 0.8282, 0.169, 0.9992], ["N", 0.1679, 0.6711, 0.0139], ["N", 0.3291, 0.003, 0.0132], ["N", 0.1661, 0.1693, 0.0141], ["N", 0.3288, 0.4957, 0.0134], ["N", 0.4959, 0.8358, 0.0144], ["N", 0.4984, 0.3349, 0.0134], ["N", 0.6667, 0.668, 0.014], ["N", 0.8308, 0.0032, 0.0132], ["N", 0.6619, 0.1658, 0.0137], ["N", 0.829, 0.498, 0.0143], ["N", 0.9976, 0.8332, 0.0143], ["N", 0.9953, 0.3333, 0.0141], ["Ga", 0.1676, 0.6679, 0.0564], ["Ga", 0.3328, 0.0006, 0.0559], ["Ga", 0.1675, 0.1678, 0.0563], ["Ga", 0.3326, 0.4989, 0.056], ["Ga", 0.4992, 0.8339, 0.0564], ["Ga", 0.4999, 0.3335, 0.0559], ["Ga", 0.6671, 0.6666, 0.0562], ["Ga", 0.8327, 0.0008, 0.0562], ["Ga", 0.666, 0.1667, 0.056], ["Ga", 0.8319, 0.4995, 0.0564], ["Ga", 0.9995, 0.8327, 0.0564], ["Ga", 0.9994, 0.3328, 0.0564], ["N", 0.0, 0.5, 0.0704], ["N", 0.1667, 0.8333, 0.0704], ["N", 0.0, 0.0, 0.0704], ["N", 0.1667, 0.3333, 0.0704], ["N", 0.3333, 0.6667, 0.0704], ["N", 0.3333, 0.1667, 0.0704], ["N", 0.5, 0.5, 0.0704], ["N", 0.6667, 0.8333, 0.0704], ["N", 0.5, 0.0, 0.0704], ["N", 0.6667, 0.3333, 0.0704], ["N", 0.8333, 0.6667, 0.0704], ["N", 0.8333, 0.1667, 0.0704], ["Ga", 0.0, 0.5, 0.1129], ["Ga", 0.1667, 0.8333, 0.1129], ["Ga", 0.0, 0.0, 0.1129], ["Ga", 0.1667, 0.3333, 0.1129], ["Ga", 0.3333, 0.6667, 0.1129], ["Ga", 0.3333, 0.1667, 0.1129], ["Ga", 0.5, 0.5, 0.1129], ["Ga", 0.6667, 0.8333, 0.1129], ["Ga", 0.5, 0.0, 0.1129], ["Ga", 0.6667, 0.3333, 0.1129], ["Ga", 0.8333, 0.6667, 0.1129], ["Ga", 0.8333, 0.1667, 0.1129], ["N", 0.1667, 0.6667, 0.1268], ["N", 0.3333, 1.0, 0.1268], ["N", 0.1667, 0.1667, 0.1268], ["N", 0.3333, 0.5, 0.1268], ["N", 0.5, 0.8333, 0.1268], ["N", 0.5, 0.3333, 0.1268], ["N", 0.6667, 0.6667, 0.1268], ["N", 0.8333, 1.0, 0.1268], ["N", 0.6667, 0.1667, 0.1268], ["N", 0.8333, 0.5, 0.1268], ["N", 0.0, 0.8333, 0.1268], ["N", 1.0, 0.3333, 0.1268], ["Ga", 0.1667, 0.6667, 0.1694], ["Ga", 0.3333, 1.0, 0.1694], ["Ga", 0.1667, 0.1667, 0.1694], ["Ga", 0.3333, 0.5, 0.1694], ["Ga", 0.5, 0.8333, 0.1694], ["Ga", 0.5, 0.3333, 0.1694], ["Ga", 0.6667, 0.6667, 0.1694], ["Ga", 0.8333, 1.0, 0.1694], ["Ga", 0.6667, 0.1667, 0.1694], ["Ga", 0.8333, 0.5, 0.1694], ["Ga", 0.0, 0.8333, 0.1694], ["Ga", 1.0, 0.3333, 0.1694], ["N", 0.0, 0.5, 0.1833], ["N", 0.1667, 0.8333, 0.1833], ["N", 0.0, 0.0, 0.1833], ["N", 0.1667, 0.3333, 0.1833], ["N", 0.3333, 0.6667, 0.1833], ["N", 0.3333, 0.1667, 0.1833], ["N", 0.5, 0.5, 0.1833], ["N", 0.6667, 0.8333, 0.1833], ["N", 0.5, 0.0, 0.1833], ["N", 0.6667, 0.3333, 0.1833], ["N", 0.8333, 0.6667, 0.1833], ["N", 0.8333, 0.1667, 0.1833], ["Ga", 0.0, 0.5, 0.2258], ["Ga", 0.1667, 0.8333, 0.2258], ["Ga", 0.0, 0.0, 0.2258], ["Ga", 0.1667, 0.3333, 0.2258], ["Ga", 0.3333, 0.6667, 0.2258], ["Ga", 0.3333, 0.1667, 0.2258], ["Ga", 0.5, 0.5, 0.2258], ["Ga", 0.6667, 0.8333, 0.2258], ["Ga", 0.5, 0.0, 0.2258], ["Ga", 0.6667, 0.3333, 0.2258], ["Ga", 0.8333, 0.6667, 0.2258], ["Ga", 0.8333, 0.1667, 0.2258], ["N", 0.1667, 0.6667, 0.2397], ["N", 0.3333, 1.0, 0.2397], ["N", 0.1667, 0.1667, 0.2397], ["N", 0.3333, 0.5, 0.2397], ["N", 0.5, 0.8333, 0.2397], ["N", 0.5, 0.3333, 0.2397], ["N", 0.6667, 0.6667, 0.2397], ["N", 0.8333, 1.0, 0.2397], ["N", 0.6667, 0.1667, 0.2397], ["N", 0.8333, 0.5, 0.2397], ["N", 0.0, 0.8333, 0.2397], ["N", 1.0, 0.3333, 0.2397], ["H", 0.3333, 1.0, 0.2619], ["H", 0.1667, 0.1667, 0.2619], ["H", 0.3333, 0.5, 0.2619], ["H", 0.5, 0.8333, 0.2619], ["H", 0.6667, 0.6667, 0.2619], ["H", 0.6667, 0.1667, 0.2619], ["H", 0.8333, 0.5, 0.2619], ["H", 0.0, 0.8333, 0.2619], ["H", 1.0, 0.3333, 0.2619], ["Sn", 0.5223, 0.3598, 0.9329], ["Sn", 0.7373, 0.6528, 0.8828], ["O", 0.923, 0.7002, 0.7882], ["O", 0.726, 0.1733, 0.6982], ["O", 0.0648, 0.9076, 0.8416], ["O", 0.5831, 0.3967, 0.7058], ["O", 0.8191, 0.5762, 0.855], ["O", 0.6241, 0.611, 0.7521], ["O", 0.4818, 0.0164, 0.9594], ["O", 0.3764, 0.3281, 0.7638], ["Ti", 0.3156, 0.1383, 0.7781], ["Ti", 0.5476, 0.7201, 0.829], ["O", 0.6997, 0.71, 0.8162], ["O", 0.9274, 0.0294, 0.9103], ["O", 0.4774, 0.1682, 0.7929], ["O", 0.1837, 0.3336, 0.6507], ["O", 0.6855, 0.1077, 0.8077], ["O", 0.3562, 0.6492, 0.9614], ["O", 0.0349, 0.4806, 0.7446], ["Ti", 0.3766, 0.5128, 0.8816], ["O", 0.8698, 0.0054, 0.8106], ["Sn", 0.1629, 0.5479, 0.8371], ["O", 0.692, 0.2778, 0.8451], ["O", 0.0573, 0.2921, 0.9081], ["O", 0.141, 0.438, 0.7989], ["O", 0.5639, 0.8324, 0.7983], ["Ti", 0.9268, 0.8409, 0.6814], ["O", 0.3613, 0.6817, 0.8507], ["O", 0.1851, 0.9644, 0.795], ["Ti", 0.7336, 0.9835, 0.7877], ["Sn", 0.9646, 0.3604, 0.9356], ["O", 0.8444, 0.9446, 0.7004], ["O", 0.8222, 0.1593, 0.6481], ["O", 0.8378, 0.6775, 0.6509], ["O", 0.0685, 0.1293, 0.8565], ["O", 0.0166, 0.5203, 0.9625], ["Sn", 0.1868, 0.1693, 0.674], ["O", 0.497, 0.1717, 0.9151], ["O", 0.5092, 0.9612, 0.6518], ["Ti", 0.6365, 0.1401, 0.9333], ["O", 0.0881, 0.1019, 0.7681], ["O", 0.8221, 0.1185, 0.7577], ["O", 0.3128, 0.5272, 0.7573], ["O", 0.3127, 0.0652, 0.7423], ["Ti", 0.7338, 0.6232, 0.7876], ["O", 0.4832, 0.602, 0.7052], ["O", 0.8472, 0.6567, 0.9602], ["Sn", 0.8234, 0.4253, 0.8765], ["O", 0.2527, 0.2327, 0.8096], ["O", 0.4739, 0.0036, 0.8569], ["O", 0.759, 0.6983, 0.6991], ["Ti", 0.6674, 0.7705, 0.7235], ["O", 0.8272, 0.8554, 0.8676], ["O", 0.3321, 0.916, 0.6992], ["O", 0.781, 0.8775, 0.7545], ["O", 0.9496, 0.764, 0.9034], ["Ti", 0.1911, 0.5836, 0.7666], ["Sn", 0.327, 0.5097, 0.6755], ["Sn", 0.0675, 0.0559, 0.8138], ["O", 0.518, 0.5131, 0.9591], ["O", 0.9954, 0.2381, 0.7145], ["Sn", 0.6931, 0.9929, 0.6761], ["O", 0.3315, 0.1824, 0.9576], ["O", 0.6077, 0.8705, 0.8602], ["O", 0.2811, 0.8573, 0.906], ["Sn", 0.0008, 0.6769, 0.9361], ["O", 0.9949, 0.4768, 0.6487], ["O", 0.5449, 0.5885, 0.8632], ["Ti", 0.7413, 0.9305, 0.8932], ["O", 0.1806, 0.0626, 0.9111], ["O", 0.8171, 0.1174, 0.8681], ["O", 0.0191, 0.9934, 0.6517], ["O", 0.6083, 0.9824, 0.9105], ["O", 0.7503, 0.3172, 0.7653], ["O", 0.1728, 0.7378, 0.741], ["Ti", 0.0664, 0.6097, 0.7112], ["Sn", 0.0856, 0.773, 0.815], ["O", 0.6858, 0.4729, 0.9051], ["Ti", 0.0829, 0.1401, 0.9353], ["Sn", 0.8569, 0.2873, 0.7343], ["Ti", 0.6551, 0.0932, 0.8474], ["O", 0.703, 0.8541, 0.6503], ["O", 0.6354, 0.8185, 0.962], ["Sn", 0.8307, 0.3278, 0.6682], ["O", 0.0994, 0.0127, 0.7052], ["O", 0.4206, 0.5415, 0.8119], ["Sn", 0.9565, 0.0654, 0.7363], ["O", 0.2114, 0.8175, 0.647], ["O", 0.0192, 0.0167, 0.9623], ["O", 0.292, 0.3388, 0.7007], ["O", 0.6626, 0.4488, 0.8005], ["O", 0.1628, 0.8423, 0.9585], ["O", 0.9718, 0.3888, 0.8545], ["O", 0.5834, 0.865, 0.7087], ["Ti", 0.2049, 0.9104, 0.7227], ["O", 0.2093, 0.4132, 0.8597], ["O", 0.498, 0.5049, 0.6505], ["Ti", 0.3379, 0.8146, 0.6685], ["Sn", 0.0274, 0.9479, 0.882], ["Ti", 0.5076, 0.6732, 0.9423], ["Sn", 0.465, 0.4444, 0.7301], ["Ti", 0.6614, 0.2821, 0.7995], ["O", 0.9863, 0.5267, 0.9084], ["Ti", 0.2955, 0.407, 0.7915], ["O", 0.2164, 0.6161, 0.6927], ["O", 0.1018, 0.6788, 0.8499], ["O", 0.0292, 0.759, 0.6994], ["Ti", 0.011, 0.2503, 0.8699], ["O", 0.1053, 0.2958, 0.9598], ["O", 0.7821, 0.2763, 0.9087], ["Sn", 0.3147, 0.0097, 0.9336], ["O", 0.6439, 0.3148, 0.959], ["O", 0.668, 0.7534, 0.9108], ["O", 0.8839, 0.4481, 0.704], ["O", 0.2008, 0.6907, 0.7983], ["Sn", 0.4205, 0.8369, 0.8826], ["O", 0.3618, 0.6668, 0.6482], ["O", 0.4007, 0.6631, 0.9055], ["O", 0.3938, 0.4033, 0.908], ["Sn", 0.6638, 0.5221, 0.6728], ["O", 0.6863, 0.3682, 0.65], ["O", 0.3288, 0.1601, 0.651], ["O", 0.8086, 0.1912, 0.9586]]}, "definitions": "The barrier for holes is the channel's valence edge less the insulator's, and that for electrons is the insulator's conduction edge less the channel's. By our own rule, the glass's valence edge passes over one filled level for every 20 anions, which in oxides usually puts it 0.2 to 0.7 eV under the highest, and with nitrogen can put it further. Its conduction edge passes over up to as many empty levels that are spread over fewer than ten atoms.", "run_times": ["r²SCAN and HSE06 on the channel's crystal (4 atoms): 11 s on 16 vCPUs (Intel Xeon).", "melt, quench and vibrations of the glass with PET-MAD, 6 runs (108 atoms): 1,410 to 3,450 s each on 4 vCPUs (AMD EPYC).", "r²SCAN relaxation of the glass in the DFT code, 6 runs (108 atoms): 297 to 1,171 s each on 16 vCPUs (Intel Xeon).", "levels of the glass in the DFT code, once with HSE06 and twice with dielectric-dependent PBE0, 6 runs (108 atoms): 498 to 1,029 s each on 16 vCPUs (Intel Xeon).", "melt and quench of the insulator on the channel with PET-MAD, 10 runs (291 atoms): 561 to 1,327 s each on 16 vCPUs (AMD EPYC, Intel Xeon).", "r²SCAN relaxation of the stack in the DFT code, 10 runs (381 atoms): 349 to 1,211 s each on 16 vCPUs (Intel Xeon)."]}